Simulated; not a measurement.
{"material": "amorphous Hf₀.₉La₀.₁O₁.₉₅ on GaN", "family": "amorphous insulators on GaN and silicon carbide", "design": {"channel": "GaN", "host": "Hf", "guest": "La", "share": 0.1, "nitrogen": 0}, "what": "one cell of amorphous Hf₀.₉La₀.₁O₁.₉₅", "formula": "Hf32La4O70", "method": "Quenched from the melt with the learned potential PET-MAD, which also gave the vibrations, and relaxed with its cell in r²SCAN (our DFT code). The gap with vibrations is from one snapshot, so its difference from the gap at rest is noisy. A gap is at Γ. It passes over one filled level for every 20 anions, and up to as many empty ones that are spread over fewer than ten atoms. The optical permittivity is from r²SCAN in VASP.", "check_against_measurements": {"summary": "Barriers for holes were compared with 18 photoemission values from three groups, mostly of simple oxides on GaN. A change of insulator within one group's values was 0.63 eV off, against 1.03 eV for predicting no change, but among the metal oxides alone it was hardly better than predicting no change. Barriers for electrons failed the same check (1.6 eV off, no better than no change), and oxynitrides, the interface's own dipole and the other properties are unchecked.", "properties": {"barrier for holes": {"bar": "missed, with an error in a change of 0.63 eV, where 0.5 was allowed and predicting no change gives 1.03", "least_change_taken_as_resolved": "0.65 eV"}}, "failed": {"barrier for electrons": "an error in a change of 1.63 eV, against a bar of 0.50 and 1.60 for predicting no change"}}, "known_limit": "Against 12 measured cases on GaN and SiC, ten of this method's conduction edges were within about 0.8 eV, as often high as low. MgO's was about 3 eV too low, and that of an oxide of Al and Ti 1.5 eV too high. So a change in the barrier for electrons between insulators was no better than predicting none.", "caveats": ["By our own rule, a cell is partly crystallised if its cations' strongest Bragg peak is over half a perfect crystal's. Glassy ones have 0.15 to 0.4 of it, and some lie between.", "The hybrid's gaps of these glasses can miss those of real films by about 2 eV either way. Silica's is 9.9 eV against a measured 8.9 (Afanas'ev and Stesmans, 2000), and MgO's barriers on GaN are 2.3 eV for holes and 0.1 for electrons, against a measured 1.2 and 2.8 (Supardan and colleagues, 2019)."], "quench_ps": 13.8, "partly_crystallised": false, "density_g_cm3": 7.922, "optical_permittivity_zz": 3.852, "gap_ev": {"r2scan": 4.652, "hse06": 5.762, "dielectric_dependent_pbe0": 6.611, "dielectric_dependent_pbe0_with_vibrations": 6.112}, "cations": {"Hf": {"anions_around": 6.188, "median_bond_angstrom": 2.092}, "La": {"anions_around": 6.75, "median_bond_angstrom": 2.498}}, "largest_force_left_ev_angstrom": 0.047, "structure_from_learned_potential": {"lattice_angstrom": [[11.563, 0.0, 0.0], [0.0, 11.563, 0.0], [0.0, 0.0, 11.563]], "sites_fractional": [["O", 0.6921, 0.4822, 0.4386], ["O", 0.9148, 0.1077, 0.6218], ["O", 0.5698, 0.2668, 0.278], ["O", 0.7266, 0.2377, 0.0949], ["O", 0.738, 0.4647, 0.6668], ["O", 0.2691, 0.6395, 0.7691], ["Hf", 0.8448, 0.5014, 0.8141], ["Hf", 0.9708, 0.5357, 0.0593], ["Hf", 0.7254, 0.5622, 0.2743], ["Hf", 0.0794, 0.0796, 0.9779], ["Hf", 0.0575, 0.8657, 0.4553], ["Hf", 0.3305, 0.4862, 0.791], ["Hf", 0.9143, 0.2793, 0.5915], ["O", 0.0362, 0.4877, 0.8945], ["O", 0.8876, 0.9182, 0.8216], ["O", 0.886, 0.2489, 0.4148], ["Hf", 0.8236, 0.0759, 0.4649], ["O", 0.8436, 0.405, 0.9755], ["O", 0.2487, 0.331, 0.8312], ["Hf", 0.8934, 0.2525, 0.0554], ["O", 0.4518, 0.4414, 0.6711], ["O", 0.723, 0.9859, 0.1374], ["La", 0.6293, 0.3903, 0.9972], ["Hf", 0.4116, 0.4622, 0.4918], ["O", 0.1111, 0.3397, 0.3534], ["O", 0.3977, 0.0767, 0.4801], ["O", 0.3495, 0.6047, 0.1755], ["O", 0.0706, 0.6812, 0.042], ["O", 0.5339, 0.3223, 0.4851], ["La", 0.1676, 0.7168, 0.2202], ["La", 0.9125, 0.9462, 0.1944], ["Hf", 0.7498, 0.8661, 0.6852], ["O", 0.0628, 0.9167, 0.0365], ["Hf", 0.3279, 0.2672, 0.9785], ["O", 0.3983, 0.4526, 0.9494], ["O", 0.7026, 0.9801, 0.544], ["O", 0.0902, 0.2619, 0.6357], ["O", 0.0077, 0.7988, 0.2987], ["Hf", 0.0761, 0.3489, 0.8046], ["O", 0.7185, 0.1206, 0.3337], ["O", 0.1353, 0.9765, 0.5824], ["O", 0.4293, 0.997, 0.7168], ["O", 0.1554, 0.4708, 0.6867], ["Hf", 0.1511, 0.2426, 0.206], ["O", 0.8842, 0.0835, 0.9821], ["O", 0.7366, 0.254, 0.5613], ["O", 0.8081, 0.5977, 0.1222], ["Hf", 0.3625, 0.9573, 0.3356], ["O", 0.0721, 0.7978, 0.7793], ["O", 0.9116, 0.8758, 0.591], ["Hf", 0.8256, 0.5625, 0.5423], ["O", 0.3837, 0.8329, 0.2172], ["O", 0.3064, 0.2937, 0.5209], ["Hf", 0.4195, 0.219, 0.3685], ["O", 0.8895, 0.644, 0.9157], ["O", 0.5743, 0.7379, 0.0525], ["O", 0.032, 0.2479, 0.9389], ["O", 0.9942, 0.3627, 0.1499], ["O", 0.628, 0.7105, 0.312], ["O", 0.1028, 0.7185, 0.5359], ["Hf", 0.0089, 0.9726, 0.7007], ["O", 0.119, 0.0618, 0.8109], ["O", 0.9483, 0.9969, 0.3883], ["O", 0.6875, 0.5499, 0.8849], ["O", 0.9324, 0.594, 0.686], ["O", 0.3818, 0.3934, 0.325], ["Hf", 0.5263, 0.996, 0.5773], ["Hf", 0.3999, 0.4414, 0.1626], ["Hf", 0.7505, 0.9729, 0.9464], ["Hf", 0.9896, 0.7935, 0.9331], ["O", 0.2199, 0.1488, 0.0535], ["O", 0.0144, 0.1395, 0.1539], ["Hf", 0.6056, 0.3312, 0.655], ["La", 0.2724, 0.1179, 0.6653], ["O", 0.5664, 0.5199, 0.1786], ["Hf", 0.1594, 0.3857, 0.5199], ["O", 0.8724, 0.5858, 0.3718], ["Hf", 0.1112, 0.6515, 0.6882], ["O", 0.4679, 0.2854, 0.0803], ["O", 0.0442, 0.5526, 0.2242], ["O", 0.2466, 0.3626, 0.1195], ["Hf", 0.7223, 0.6954, 0.9763], ["O", 0.4708, 0.0728, 0.2569], ["O", 0.546, 0.1646, 0.6467], ["Hf", 0.5832, 0.7424, 0.4876], ["O", 0.7427, 0.7121, 0.5614], ["O", 0.7935, 0.3964, 0.2614], ["O", 0.6838, 0.0111, 0.7778], ["O", 0.9712, 0.4358, 0.5095], ["O", 0.2535, 0.5222, 0.4867], ["O", 0.3792, 0.1542, 0.8632], ["O", 0.8379, 0.8317, 0.0278], ["Hf", 0.5396, 0.1103, 0.8198], ["O", 0.7027, 0.8039, 0.8472], ["O", 0.6035, 0.2825, 0.8238], ["O", 0.2676, 0.1583, 0.2995], ["Hf", 0.9619, 0.432, 0.3198], ["Hf", 0.4939, 0.7044, 0.1916], ["Hf", 0.6178, 0.1187, 0.1674], ["O", 0.5989, 0.0713, 0.9823], ["O", 0.5768, 0.8322, 0.6375], ["O", 0.4842, 0.8793, 0.437], ["O", 0.4783, 0.6162, 0.4832], ["O", 0.9059, 0.3444, 0.7524], ["O", 0.2066, 0.8919, 0.3642], ["Hf", 0.7003, 0.3035, 0.3853]]}, "structure_after_r2scan": {"lattice_angstrom": [[11.562, -0.05, -0.181], [-0.05, 11.748, 0.107], [-0.181, 0.107, 11.404]], "sites_fractional": [["O", 0.6896, 0.4785, 0.4365], ["O", 0.9187, 0.1037, 0.6301], ["O", 0.5767, 0.2584, 0.2809], ["O", 0.7306, 0.2327, 0.0976], ["O", 0.728, 0.4734, 0.6706], ["O", 0.2686, 0.64, 0.7766], ["Hf", 0.8389, 0.5024, 0.8137], ["Hf", 0.9702, 0.5374, 0.0586], ["Hf", 0.7193, 0.558, 0.2754], ["Hf", 0.0757, 0.0792, 0.9758], ["Hf", 0.0678, 0.867, 0.4512], ["Hf", 0.3362, 0.4913, 0.7947], ["Hf", 0.9171, 0.2716, 0.5961], ["O", 0.036, 0.4923, 0.897], ["O", 0.8856, 0.9163, 0.8193], ["O", 0.8835, 0.2308, 0.425], ["Hf", 0.8363, 0.0596, 0.4703], ["O", 0.8416, 0.4021, 0.9699], ["O", 0.2496, 0.3446, 0.8446], ["Hf", 0.8934, 0.2517, 0.0504], ["O", 0.4488, 0.4427, 0.6699], ["O", 0.7239, 0.9785, 0.1398], ["La", 0.6287, 0.3904, 0.0039], ["Hf", 0.4104, 0.4609, 0.4853], ["O", 0.1062, 0.3382, 0.3534], ["O", 0.4028, 0.0773, 0.4747], ["O", 0.3456, 0.6089, 0.1719], ["O", 0.0709, 0.6817, 0.0406], ["O", 0.5318, 0.3222, 0.4852], ["La", 0.172, 0.7224, 0.2168], ["La", 0.9162, 0.9495, 0.1921], ["Hf", 0.7481, 0.865, 0.6849], ["O", 0.0619, 0.9171, 0.0369], ["Hf", 0.3264, 0.2573, 0.9814], ["O", 0.4089, 0.4662, 0.9557], ["O", 0.7023, 0.9824, 0.5493], ["O", 0.0946, 0.264, 0.6447], ["O", 0.0131, 0.7992, 0.2968], ["Hf", 0.0772, 0.3583, 0.8073], ["O", 0.7221, 0.1103, 0.3385], ["O", 0.1379, 0.9762, 0.5834], ["O", 0.4297, 0.999, 0.7173], ["O", 0.1564, 0.4749, 0.6847], ["Hf", 0.1483, 0.2489, 0.2058], ["O", 0.8815, 0.0801, 0.9815], ["O", 0.7396, 0.2707, 0.5726], ["O", 0.806, 0.5888, 0.1218], ["Hf", 0.3694, 0.9581, 0.3295], ["O", 0.0679, 0.7967, 0.7806], ["O", 0.907, 0.8859, 0.5802], ["Hf", 0.8219, 0.561, 0.5424], ["O", 0.3866, 0.832, 0.2155], ["O", 0.3039, 0.2936, 0.5211], ["Hf", 0.423, 0.2211, 0.3629], ["O", 0.886, 0.645, 0.9141], ["O", 0.5754, 0.7406, 0.0517], ["O", 0.0297, 0.2457, 0.933], ["O", 0.9891, 0.3666, 0.1481], ["O", 0.6256, 0.7055, 0.3134], ["O", 0.1067, 0.7219, 0.5412], ["Hf", 0.0137, 0.9629, 0.7022], ["O", 0.1195, 0.0575, 0.8118], ["O", 0.9619, 0.9976, 0.3839], ["O", 0.683, 0.5501, 0.8881], ["O", 0.9324, 0.5928, 0.6846], ["O", 0.3861, 0.3925, 0.3166], ["Hf", 0.5279, 0.996, 0.5799], ["Hf", 0.3925, 0.4494, 0.1495], ["Hf", 0.7464, 0.969, 0.9476], ["Hf", 0.9847, 0.7939, 0.9354], ["O", 0.2183, 0.1447, 0.0539], ["O", 0.0144, 0.1444, 0.1519], ["Hf", 0.602, 0.333, 0.6573], ["La", 0.2714, 0.1189, 0.6595], ["O", 0.5626, 0.5211, 0.1759], ["Hf", 0.159, 0.3846, 0.5213], ["O", 0.8695, 0.5873, 0.3717], ["Hf", 0.1101, 0.6508, 0.6938], ["O", 0.4641, 0.2887, 0.0833], ["O", 0.0467, 0.5556, 0.2252], ["O", 0.2416, 0.3622, 0.1098], ["Hf", 0.7195, 0.6921, 0.9771], ["O", 0.4679, 0.0747, 0.2462], ["O", 0.5515, 0.1642, 0.6462], ["Hf", 0.5796, 0.7412, 0.4881], ["O", 0.7414, 0.7108, 0.5613], ["O", 0.7944, 0.394, 0.2686], ["O", 0.6775, 0.0076, 0.7798], ["O", 0.9671, 0.4292, 0.507], ["O", 0.2519, 0.517, 0.4767], ["O", 0.377, 0.1609, 0.8544], ["O", 0.8372, 0.8281, 0.0304], ["Hf", 0.5384, 0.112, 0.8203], ["O", 0.701, 0.8029, 0.8476], ["O", 0.6014, 0.2828, 0.8284], ["O", 0.2671, 0.1655, 0.2965], ["Hf", 0.9624, 0.439, 0.3187], ["Hf", 0.4928, 0.7049, 0.1882], ["Hf", 0.6247, 0.1125, 0.1728], ["O", 0.5989, 0.07, 0.9848], ["O", 0.5758, 0.8309, 0.6379], ["O", 0.4894, 0.882, 0.4342], ["O", 0.4741, 0.6161, 0.4809], ["O", 0.9078, 0.3545, 0.7477], ["O", 0.2137, 0.8929, 0.3618], ["Hf", 0.7067, 0.2965, 0.3908]]}, "run_times": ["r²SCAN and HSE06 on the channel's crystal in our DFT code (4 atoms): 11 s on 16 vCPUs (Intel Xeon).", "melt, quench and vibrations of the glass with PET-MAD, 6 runs (106 atoms): 1,339 to 1,938 s each on 4 vCPUs (AMD EPYC).", "r²SCAN relaxation of the glass in our DFT code, 6 runs (106 atoms): 173 to 441 s each on 16 vCPUs (AMD EPYC, Intel Xeon).", "levels of the glass in our DFT code, once with HSE06 and twice with dielectric-dependent PBE0, 6 runs (106 atoms): 516 to 2,639 s each on 16 vCPUs (AMD EPYC, Intel Xeon).", "melt and quench of the insulator on the channel with PET-MAD, 10 runs (283 atoms): 720 to 1,614 s each on 16 vCPUs (AMD EPYC, Intel Xeon).", "r²SCAN relaxation of the stack in our DFT code, 10 runs (373 atoms): 406 to 977 s each on 16 vCPUs (AMD EPYC, Intel Xeon)."]}